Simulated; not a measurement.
{"formula": "Cr2CoNi9", "space_group": "P4/mmm", "property": "relaxed structure and formation energy", "method": {"name": "r²SCAN", "program": "our DFT code", "known_error": "On magnetic metals in our tests, it missed measured formation enthalpies by 0.08 eV per atom and volumes by 2% on average. Its competing phases and elements may have used any of our builds. Put on one zero, their energies agreed within 0.13 meV per atom in nine of ten, but about one magnetic run in fifty ended in another state."}, "notes": ["A learned potential took the relaxation's first steps, and DFT finished it. No distortion of lower symmetry was looked for, except any that an order of spins or orbitals brings, so the crystal may be unstable against one.", "The hull is built from a list of measured and predicted phases of these elements, in the same method. Most of those were relaxed by a learned potential and then loosely by DFT, which in a few left the potential's cell as it was.", "In our tests the cohesive energies of 22 transition metals missed by 0.4 eV per atom on average, and a compound carries its elements' errors in proportion.", "The states at the Fermi level are averaged over about 0.1 eV.", "A label such as Ni1 counts that element's sites, in the structure's order.", "The formation energy is relative to antiferromagnetic bcc Cr, ferromagnetic fcc Co (lower in r²SCAN than its usual form) and ferromagnetic fcc Ni.", "Our list of phases has no other structure of this formula, so none was compared.", "r²SCAN puts the magnetic metals Cr, Fe and Co too low in energy beside many of their compounds, so one that has been made can seem unstable, most of all where that element is among its competing phases. In our tests, the formation energies of CoSb, Co₂P, Zr₂Co, HfCo₂, FeGe, FeSi and Cr₃Si lay about 0.1 to 0.2 eV per atom above measured ones, but those of Pt's alloys with Cr or Fe (CrPt₃, FePt, FePt₃ and Fe₃Pt) lay about as far below.", "r²SCAN can give a metal moments that are too large, or that the real one lacks, and can choose the wrong order."], "structure": {"cell": {"a": 3.524, "c": 10.582}, "sites": [["Cr", "2g", 0, 0, 0.3338], ["Co", "1a", 0, 0, 0], ["Ni", "1c", 0.5, 0.5, 0], ["Ni", "2e", 0, 0.5, 0.5], ["Ni", "2h", 0.5, 0.5, 0.3308], ["Ni", "4i", 0, 0.5, 0.1617]], "relaxed_in": "r²SCAN", "before_relaxation": {"source": "a calculated one from the Alexandria database", "space_group": "P4/mmm", "cell": {"a": 3.538, "c": 10.653}, "sites": [["Cr", "2g", 0, 0, 0.3327], ["Co", "1a", 0, 0, 0], ["Ni", "1c", 0.5, 0.5, 0], ["Ni", "2e", 0, 0.5, 0.5], ["Ni", "2h", 0.5, 0.5, 0.3329], ["Ni", "4i", 0, 0.5, 0.1645]]}}, "values": {"formation_energy_eV_per_atom": 0.027, "energy_above_hull_meV_per_atom": 32, "cohesive_energy_eV_per_atom": 4.44, "band_gap_eV": 0.0, "states_at_fermi_level_per_eV_per_atom": 1.22, "unenhanced_sommerfeld_coefficient_mJ_per_K2_per_mol_of_atoms": 2.89, "density_g_per_cm3": 8.73, "volume_Å3_per_atom": 10.95, "magnetic_order": "ferromagnetic", "kind_of_order_is_decided_in_this_method": true, "net_moment_μB_per_formula_unit": 12.56, "dimensions_of_bonding": 3, "is_polar": false, "nearest_neighbours_Å": {"Co–Ni": 2.46, "Ni–Ni": 2.46, "Cr–Ni": 2.49}, "neighbours": {"Cr": "12 Ni (8 at 2.49 and 4 at 2.53 Å) [cuboctahedron]", "Co": "12 Ni (8 at 2.46 and 4 at 2.49 Å) [cuboctahedron]", "Ni1": "8 Ni at 2.46 Å and 4 Co at 2.49 Å [cuboctahedron]", "Ni2": "4 Cr at 2.49 Å and 8 Ni (4 at 2.49 and 4 at 2.51 Å) [cuboctahedron]", "Ni3": "4 Cr at 2.49 Å and 8 Ni at 2.51 Å [cuboctahedron]", "Ni4": "2 Co at 2.46 Å, 8 Ni (2 at 2.46, 4 at 2.49 and 2 at 2.51 Å) and 2 Cr at 2.53 Å [cuboctahedron]"}, "shortest_distances_of_other_pairs_Å": {"Cr–Cr": 3.52, "Co–Co": 3.52, "Cr–Co": 3.53}, "lowest_mixture_of_other_formulas": [{"formula": "CoNi8", "space_group": "I4/mmm", "share_of_atoms": 0.75, "formation_energy_eV_per_atom": -0.007, "structure_is_from": "Alexandria"}, {"formula": "Cr", "share_of_atoms": 0.167}, {"formula": "Ni", "share_of_atoms": 0.083}], "energy_above_that_mixture_meV_per_atom": 32}, "repeats": [{"of": "relaxation and ground state", "report": ["VASP relaxed Cr₂CoNi₉ again in r²SCAN, from our DFT code's structure but with its own starting spins, with VASP's own PAW files and energies of the elements. Our DFT code's values are in brackets.", "It has space group P4/mmm, with a = 3.518 Å (3.524 Å), c = 10.604 Å (10.582 Å), and no atom shifted by more than 0.007 Å within the cell.", "Formation energy: 0.028 eV per atom (0.027).", "Volume: 10.94 Å³ per atom (10.95).", "Gap: 0.00 eV (0.00).", "Net moment: 12.97 μB per formula unit (12.56).", "Largest site moment: 2.67 μB (2.65).", "Magnetism: ferromagnetic, with a net moment of 12.97 μB per formula unit (μ₀M = 1.152 T). The moments within atomic spheres, whose radii are about 0.4 of each atom's shortest bond and so grow with it, are Cr 2.67, Co 2.15, Ni1 0.81, Ni2 0.47, Ni3 0.55, Ni4 0.73 μB.", "This is the lowest state found from 15 collinear starts. On the structure relaxed from parallel spins, rougher runs with fewer k-points give the states these energies in meV per magnetic atom, by the share of pairs that are opposed: parallel, 0; parallel with other moments on Ni, +4.6; Co opposed to Cr (none of Co–Co at 3.51 Å, none of Cr–Cr at 3.51 Å and all of Co–Cr at 3.55 Å), +9.2; all of Co–Co at 3.51 Å, all of Cr–Cr at 3.51 Å and none of Co–Cr at 3.55 Å, +36. With each relaxed and with the full k-points, the best other state lies 6.6 meV per magnetic atom higher. The list leaves out further states, from +18.1 up. The atoms that count as magnetic here are all of the Cr, all of the Co and 7/9 of the Ni.", "The second code searched the magnetic orders by itself, so its value may be for other orders than the first code's. It also counts other atoms as magnetic, so its value is given for each of those that the first counts."], "run_times": {"this_calculation": ["The learned potential PET-OMat, finite-difference Hessian to precondition DFT's relaxation, 7 runs: from 8 s to 12 s (both of those: 12 atoms) on 4 vCPUs, summing to 72 s."]}}], "run_times": {"relaxation_and_ground_state": ["The learned potential PET-OMat, first guess at the structure, which DFT may not use (12 atoms): 6 s on 4 vCPUs (AMD EPYC).", "Our DFT code, r²SCAN single point, 6 runs (12 atoms): from 15 s (256 k-points, light settings) to 29 s (256 k-points, spin-polarised, light settings) on 4 vCPUs (AMD EPYC), summing to 2.3 min.", "Our DFT code, r²SCAN single point, 12 runs (spin-polarised): from 14 s (24 atoms, 128 k-points, light settings) to 72 s (48 atoms, 98 k-points, light settings) on 16 vCPUs (AMD EPYC), summing to 5.2 min.", "Our DFT code, r²SCAN relaxation, 3 runs (12 atoms, spin-polarised): from 19 s (288 k-points, 5 steps) to 30 s (726 k-points, 4 steps) on 16 vCPUs (AMD EPYC), summing to 70 s.", "Our DFT code, r²SCAN single point (24 atoms, 128 k-points, spin-polarised, light settings): 42 s on 16 vCPUs (AMD EPYC).", "Our DFT code, r²SCAN single point with band energies (12 atoms, 726 k-points, bands at 164 k-points, spin-polarised): 28 s on 16 vCPUs (Intel Xeon).", "Together these used 2.2 vCPU-hours."]}}